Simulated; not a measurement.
{"formula": "NaAg2Cl5", "space_group": "Cmcm", "property": "band gap", "method": {"name": "HSE06, without phonons or spin–orbit coupling", "program": "dft", "known_error": "We have no test on such magnets, and in our tests on 44 magnetic insulators of 3d metals HSE06 missed the measured gap by 0.7 eV on average."}, "notes": ["HSE06's band edges were sought on its k-mesh, at points where the ground state's bands lie at or near their edges, and where its own levels pointed to a narrower gap. So a place that symmetry doesn't fix is usually taken from those bands, and is only rough.", "Coordinates of k are in the reciprocal axes of the conventional cell.", "The remaining notes are on the crystal's structure and ground state.", "r²SCAN+rVV10 can choose the wrong magnetic order, or give one to a crystal that really has none."], "values": {"band_gap_eV": 1.27, "gap_type": "indirect", "valence_top_at": "zone-boundary point k = (0.5, 0.5, 0)", "conduction_bottom_at": "zone-boundary point k = (0, 1, 0.5)", "least_direct_gap_eV": 1.44, "least_direct_gap_at": "near k = (0.5, 0.48, 0.32)", "sizes_of_the_largest_moments_within_atomic_spheres_μB": {"Ag": 0.37, "Cl": 0.12}}, "structure": {"cell": {"a": 5.865, "b": 11.344, "c": 12.084}, "sites": [["Na", "4c", 0, 0.2615, 0.25], ["Ag", "8f", 0, 0.1533, 0.5563], ["Cl", "4c", 0, 0.769, 0.25], ["Cl", "8f", 0, 0.0521, 0.1245], ["Cl", "8f", 0, 0.343, 0.0375]], "relaxed_in": "r²SCAN+rVV10", "starting_structure": "a calculated one from the Alexandria database"}, "ground_state": {"method": "r²SCAN+rVV10", "program": "dft", "energy_above_hull_meV_per_atom": 52, "band_gap_eV": 0.31, "magnetic_order": "antiferromagnetic"}, "run_times": {"this_property": ["HSE06 single point with band energies (16 atoms, 24 k-points, bands at 9 k-points, spin-polarised): 55 s on 16 vCPUs (AMD EPYC)."]}}